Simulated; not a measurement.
{"formula": "RhSF", "space_group": "P3m1", "property": "point defect", "of": {"defect": "S vacancy"}, "method": {"name": "r²SCAN+rVV10 supercell at one k-point, searched from several starting structures in PBEsol, corrected for its size, and set against HSE06's band edges", "program": "VASP 6.6.1, with our DFT code for the band edges and the permittivity, and pydefect 0.10.1 for the correction", "known_error": "Seven anion vacancies' levels were 0.6 eV from measured ones on average; formation energies were 0.5 eV off for Schottky and Frenkel pairs, nearly all in halides, and a like calculation of neutral oxygen vacancies was 0.8 eV off."}, "notes": ["Charges from +2 to −4 were calculated, in a supercell of 54 atoms whose images lie 9.8 Å apart. There, at one mean-value k-point, away from Γ, VASP relaxed 17 defect structures with PBEsol, and then, with r²SCAN+rVV10, the best at each charge that the defect held. A relaxation stops, often at its first step in the second functional, once it is predicted to gain under 4 meV more in the first or 8 meV in the second, and that gain is counted. One that runs out of steps may have up to 50 meV left. The size correction (after Kumagai and Oba) uses a static permittivity of 5.0 to 17.5 by axis.", "F₂ is taken as no richer than at 1000 K and 1 bar, and all else is at 0 K.", "Each charge's spin was chosen at a k-point that splits degenerate levels, and in PBEsol unless another came close there, so a higher one may be the true one.", "The remaining notes are on the crystal's structure and ground state.", "In our tests on compounds of Rh, Ir, Pd, Pt or Au with oxygen or a halogen, the gap in r²SCAN+rVV10 was typically 30 to 50% narrower than HSE06's, which may itself be too wide."], "caution": "Some of these results are doubtful; see the notes after them.", "values": {"host_band_gap_eV": 2.05, "stable_charges": [0, -1, -2], "further_charges_may_be_stable": true, "transition_levels": [{"charges": "0/-1", "above_valence_band_eV": 1.03, "below_conduction_band_eV": 1.01}, {"charges": "-1/-2", "above_valence_band_eV": 1.62, "below_conduction_band_eV": 0.43}], "formation_energy_with_fermi_level_at_valence_band_top_eV": {"0": 2.71, "-1": 3.74, "-2": 5.36}, "formation_energy_with_fermi_level_in_mid_gap_eV": 2.71, "growth_for_these_energies": {"favours_the_defect": "most", "chemical_potentials_from_elements_at_0_K_eV": {"S": -1.21}, "in_equilibrium_with": ["elemental Rh", "solid RhF₃ from the Materials Project"]}, "opposite_growth": {"chemical_potentials_from_elements_at_0_K_eV": {"S": -0.37}, "in_equilibrium_with": ["solid Rh₂S₃ from the Materials Project", "solid SF₆ from the Materials Project"], "adds_to_formation_energy_eV": 0.84}, "unpaired_electrons": {"0": 0, "-1": 1, "-2": 2}, "capture_of_a_carrier": {"charge_before": -1, "captures": "hole", "zero_phonon_line_eV": 1.03, "relaxation_energy_eV": 0.29, "mean_phonon_energy_meV": 26, "huang_rhys_factor": 11.0, "classical_barrier_to_nonradiative_capture_eV": 0.49, "emission_peak_if_radiative_eV": 0.75, "emission_width_at_300_K_eV": 0.3}}, "structure": {"cell": {"a": 3.276, "c": 4.817}, "sites": [["Rh", "1a", 0, 0, 0], ["S", "1b", "1/3", "2/3", 0.2467], ["F", "1c", "2/3", "1/3", 0.7524]], "relaxed_in": "r²SCAN+rVV10", "starting_structure": "a guess, made by putting other elements into another crystal's structure, and relaxing or resizing it with learned potentials"}, "ground_state": {"method": "r²SCAN+rVV10", "program": "our DFT code", "energy_above_hull_meV_per_atom": 0, "magnetic_order": "none"}, "notes_on_the_results": {"notes": ["Aligned by the mean electrostatic potential, HSE06's valence-band top lies 0.64 eV below r²SCAN+rVV10's, and its conduction-band bottom 0.24 eV above r²SCAN+rVV10's, whose gap is 1.17 eV with the supercell's settings. Unless it is said below, a deep level stays put while those edges move, so its depth changes by that edge's shift.", "At a charge of 0, its 3 nearest Rh (at first 2.23 Å away) move about 0.05 Å inwards. At a charge of −1, with one unpaired electron and 88% of the atoms' spin on three Rh, its 3 nearest Rh (at first 2.23 Å away) move about 0.05 Å inwards. At a charge of −2, with two unpaired electrons and 88% of the atoms' spin on three Rh, its 3 nearest Rh (at first 2.23 Å away) move about 0.05 Å inwards.", "At a charge of −1 the defect can capture a hole from the valence-band top, which frees 1.03 eV. The atoms then move, by 2.0 amu^½ Å in mass-weighted distance, and give 0.29 eV to phonons, so the emission peaks at 0.75 eV. Of that relaxation, 0.07 eV is the correction for the cell's size, mostly for the ions' polarisation beyond it. The motion and its forces are only those within the cell. By the forces that set off that motion, the phonons' mean energy is 26 meV, and so the Huang–Rhys factor is 11. That makes the band 0.20 eV wide at half its height in the cold, and 0.30 eV at 300 K. The two states' parabolas cross 0.49 eV up, which is the classical barrier to capture without light. Any error in HSE06's gap passes into these energies. Stiff modes rule the phonons' mean energy, so the Huang–Rhys factor is a lower bound. In our tests in GaN, this method's emission peaks were 0.15 to 0.9 eV too low.", "With the Fermi level at the valence-band top, F on S's site and a distant vacancy of F together cost 0.7 eV less, so there this vacancy may turn into such a pair.", "These numbers aren't settled, and are only for information. With the Fermi level at the valence-band top, the formation energy came out at 10.13 eV at a charge of −4."]}, "run_times": {"this_property": ["Our DFT code, r²SCAN single point, 2 runs (3 atoms): 3 s (972 k-points) and 4 s (240 k-points) on 4 vCPUs.", "Our DFT code, r²SCAN single point with band energies, 3 runs (3 atoms, 240 k-points): from 3 s (bands at 17 k-points) to 6 s (bands at 193 k-points) on 4 vCPUs (AMD EPYC), summing to 13 s.", "Our DFT code, HSE06 single point with band energies (3 atoms, 384 k-points, bands at 3 k-points): 14 s on 16 vCPUs (Intel Xeon).", "Our DFT code, r²SCAN single point with band energies (3 atoms, 450 k-points, bands at 4 k-points): 7 s on 4 vCPUs (Intel Xeon).", "Our DFT code, r²SCAN DFPT Γ-point phonons, permittivity and Born charges with their ground state (3 atoms, 384 k-points, further k-points of its own for the field's response): 19 s on 4 vCPUs (Intel Xeon).", "pydefect, finite-size charge corrections, 20 runs: 1 to 3 s each on 4 vCPUs, summing to 45 s.", "Its runs, timed or not, include those on the perfect crystal, and any on an element, but not those behind its hull of competing phases."]}}